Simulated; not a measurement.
{"material": "amorphous SiO₂/largely crystalline HfO₂ with an oxide layer of 75% Ga and 25% Tl", "family": "dipole layers between amorphous silica and largely crystalline hafnia", "design": {"dopant": "Tl", "codopant": "Ga", "share": 75}, "added_cations_1e14_per_cm2": {"Ga": 5.44, "Tl": 1.81}, "method": "Learned potentials made this structure. NEP89 quenched the two films, and PET-MAD relaxed them, and then, with every mass set to 25 u, melted the middle of the stack at 5000 K, held it at 3200 K for 4.5 ps, cooled it to 1400 K in 9 ps and then to 100 K, and relaxed it. r²SCAN at 500 eV (PAW, Γ point, dipole correction) then relaxed it for up to 12 steps, towards 0.12 eV/Å. Atoms tagged 0 stayed where the potentials put them, and those tagged 2 moved as one body. The undoped stacks' and crystalline oxides' values were calculated beforehand in the DFT code, with the same PAW files. A threshold shift is the vacuum step of a blank, which is the same stack with a layer of HfO₂, less this stack's.", "check_against_measurements": "This method missed its check: for six elements, differences between mean shifts were 0.32 V off, where 0.25 was allowed and predicting no change gives 0.44. That supports a large change's direction, and not its size. The other quantities are unchecked. No measured shift was compared for Ga. No measured shift was compared for Tl.", "limits": "There is no silicon channel, gate metal or fixed charge, and the layer was put at the interface by hand. The potentials have no explicit long-range electrostatics. PET-MAD's energies favour large dipoles more than r²SCAN's do, so it probably exaggerates differences between layers. The slab's free faces can set its gap. The melt's height is fixed by an assumed volume for each oxide, which the added thickness mostly repeats.", "note": "This is one small glass. Its step scatters from glass to glass by 0.6 to 1.2 V, depending on the layer, so only the mean of many is a prediction. A state's shares are as the DFT code divides it among the atoms, and another division would give other shares.", "zero_of_the_shifts": "The blank only adds HfO₂ to HfO₂, which should shift nothing, yet its vacuum step lies 0.26 ± 0.05 V from that of the stack with no layer, for an unknown cause. So the zero of these shifts is unsure by about that much, and those from the blank were mostly more negative than the measured ones.", "threshold_shift_of_all_cells_V": {"mean": -0.435, "standard_error": 0.077, "cells": 125, "mean_from_the_stack_with_no_layer": -0.174}, "r2SCAN": {"vacuum_step_hafnia_less_silica_eV": -1.72, "slab_gap_eV": 2.859, "highest_filled_state_shares": {"O": 0.68, "Si": 0.04, "Hf": 0.01, "Tl": 0.27, "Ga": 0.0}, "lowest_empty_state_shares": {"O": 0.47, "Si": 0.01, "Hf": 0.32, "Tl": 0.04, "Ga": 0.17}, "threshold_shift_V": 0.804, "largest_force_left_eV_per_angstrom": 0.067, "dopants": {"Ga": {"effective_coordination_number": 4.23, "oxygen_bond_angstrom": 1.88, "share_of_its_oxygens_on_Si": 0.3, "share_of_its_oxygens_on_Hf": 0.7}, "Tl": {"effective_coordination_number": 2.82, "oxygen_bond_angstrom": 2.548, "share_of_its_oxygens_on_Si": 0.83, "share_of_its_oxygens_on_Hf": 0.17}}, "Si_O_Si_bridges": 40, "oxygens_on_one_Si": 16, "O_O_bonds": 0}, "structure_from_the_learned_potentials": {"cell_angstrom": [10.5, 10.5, 29.0], "elements": "O O O O O O O O O O Si O O Si O Si O Si Si Si O O Si O Si Si O O O O O O O O O Si Si Si Si O O O O Si Si Si Si O O O O O O Si O Si Si Si O Si Si O O O Si O O O O O O O O O Hf O O Hf O O O O Hf Hf O Hf Hf O O O O O O O Hf Hf Hf O O O Hf O O O O Hf O O O O O Hf Hf O O O O Hf O O O Hf Hf O O Hf Hf O O O Hf O Hf O O Hf Hf O Hf O Hf O O O Tl O Ga Ga O Ga Tl O O O Ga Ga O O O O Ga O", "tags": "111111010110011001101100110001111110100000001100101011010100010101000000212212122222111121121111122112211112221212222211212122112222211111212211111111111111111111", "positions_angstrom": [[0.932, 6.371, 10.237], [2.321, 4.794, 12.044], [9.49, 10.014, 10.866], [1.312, 0.484, 10.093], [9.65, 4.939, 11.283], [5.147, 1.625, 15.726], [4.453, 9.65, 6.873], [8.47, 8.546, 15.079], [8.537, 1.467, 6.425], [8.954, 7.415, 10.774], [2.298, 6.152, 11.039], [7.376, 3.233, 5.112], [0.946, 4.693, 7.114], [3.412, 3.487, 12.133], [5.81, 0.066, 10.648], [6.876, 3.673, 9.035], [5.668, 2.308, 6.637], [5.339, 0.04, 16.092], [1.378, 2.087, 10.384], [7.638, 4.477, 6.153], [7.217, 4.664, 10.22], [7.005, 2.112, 9.46], [7.037, 1.801, 5.897], [3.736, 7.984, 8.932], [9.655, 3.545, 12.104], [10.409, 10.291, 9.606], [4.227, 7.091, 6.526], [0.634, 2.072, 6.705], [2.06, 8.692, 7.007], [3.977, 9.717, 15.74], [4.969, 3.644, 12.044], [3.52, 5.755, 10.048], [6.571, 10.192, 15.07], [0.066, 2.501, 11.235], [6.76, 5.712, 12.896], [10.15, 5.696, 7.137], [5.615, 6.82, 12.831], [1.544, 3.213, 7.443], [5.978, 0.838, 9.284], [6.539, 0.26, 5.52], [0.088, 8.867, 8.839], [5.784, 6.479, 8.502], [7.687, 3.846, 7.651], [4.573, 2.698, 7.763], [4.729, 6.134, 15.589], [4.69, 6.847, 9.679], [0.469, 8.68, 7.257], [9.09, 5.178, 6.012], [5.254, 7.164, 11.222], [5.279, 3.87, 8.677], [4.451, 6.39, 13.963], [10.352, 9.984, 6.481], [2.76, 2.332, 11.221], [7.271, 9.059, 14.118], [9.738, 0.863, 8.612], [9.138, 8.724, 11.751], [5.798, 6.813, 6.895], [9.809, 6.128, 10.203], [4.536, 1.378, 8.718], [9.944, 0.983, 7.011], [3.575, 8.362, 7.343], [7.985, 9.351, 12.696], [6.461, 5.6, 6.066], [8.136, 3.099, 12.459], [6.073, 9.755, 6.736], [5.452, 10.318, 17.693], [9.519, 5.755, 8.63], [6.605, 8.215, 6.584], [3.15, 3.108, 7.102], [6.627, 10.364, 8.152], [1.504, 2.949, 9.03], [10.481, 7.232, 6.74], [4.708, 1.337, 22.071], [1.767, 10.156, 14.086], [1.206, 8.058, 23.461], [1.203, 9.312, 21.877], [2.077, 7.75, 18.447], [6.454, 5.474, 22.36], [0.832, 10.076, 17.76], [1.208, 6.587, 22.073], [6.454, 4.099, 23.831], [8.202, 9.314, 21.878], [9.955, 5.475, 22.36], [4.707, 2.807, 23.462], [4.838, 4.514, 15.714], [1.379, 3.992, 19.762], [1.22, 9.233, 19.628], [0.663, 2.572, 18.491], [8.205, 6.59, 22.07], [9.899, 4.928, 20.27], [2.986, 10.196, 20.066], [1.208, 4.061, 21.881], [10.096, 7.954, 19.822], [6.606, 10.252, 20.228], [3.763, 2.953, 15.511], [1.433, 6.423, 16.537], [2.128, 10.254, 15.979], [2.957, 1.659, 23.888], [2.955, 4.1, 23.839], [7.775, 7.579, 18.919], [7.782, 3.629, 19.817], [9.95, 1.66, 23.888], [2.957, 6.91, 23.888], [0.878, 5.328, 18.185], [4.902, 7.751, 19.152], [6.319, 6.244, 18.405], [10.383, 3.725, 13.555], [6.455, 9.35, 23.836], [8.206, 1.342, 22.062], [4.705, 6.589, 22.069], [2.699, 5.55, 20.294], [9.953, 0.224, 22.361], [4.865, 9.699, 19.491], [6.454, 6.908, 23.887], [9.955, 6.91, 23.886], [4.711, 9.313, 21.876], [4.702, 4.062, 21.879], [2.955, 0.224, 22.36], [8.0, 5.005, 18.219], [9.907, 7.05, 16.99], [1.204, 1.337, 22.077], [8.377, 9.303, 19.762], [4.707, 8.058, 23.46], [10.072, 0.014, 20.132], [2.956, 9.351, 23.829], [8.205, 2.808, 23.457], [9.695, 8.928, 16.505], [6.059, 2.769, 19.663], [8.205, 4.066, 21.875], [6.46, 1.657, 23.885], [8.204, 8.059, 23.462], [9.954, 4.102, 23.832], [6.458, 0.222, 22.36], [8.715, 9.99, 17.877], [6.504, 5.369, 20.293], [1.538, 8.207, 13.566], [9.536, 6.262, 18.834], [1.689, 4.191, 15.852], [1.205, 2.81, 23.465], [3.376, 6.594, 16.387], [2.956, 5.472, 22.365], [9.95, 9.352, 23.833], [1.113, 8.418, 15.742], [3.017, 2.949, 19.755], [3.999, 10.082, 11.789], [5.977, 6.708, 16.436], [3.42, 6.594, 18.983], [6.752, 4.19, 11.906], [4.555, 5.151, 18.523], [0.878, 2.721, 16.68], [8.028, 2.816, 15.245], [2.514, 7.406, 12.019], [2.945, 3.186, 13.703], [2.456, 1.704, 16.416], [1.425, 4.546, 13.925], [4.605, 3.788, 19.917], [1.301, 6.306, 14.434], [10.071, 1.48, 16.316], [8.621, 2.116, 19.031], [10.352, 8.324, 12.743], [9.886, 1.102, 18.254], [6.038, 8.172, 13.608]]}, "structure_after_r2SCAN": {"cell_angstrom": [10.5, 10.5, 29.0], "elements": "O O O O O O O O O O Si O O Si O Si O Si Si Si O O Si O Si Si O O O O O O O O O Si Si Si Si O O O O Si Si Si Si O O O O O O Si O Si Si Si O Si Si O O O Si O O O O O O O O O Hf O O Hf O O O O Hf Hf O Hf Hf O O O O O O O Hf Hf Hf O O O Hf O O O O Hf O O O O O Hf Hf O O O O Hf O O O Hf Hf O O Hf Hf O O O Hf O Hf O O Hf Hf O Hf O Hf O O O Tl O Ga Ga O Ga Tl O O O Ga Ga O O O O Ga O", "tags": "111111010110011001101100110001111110100000001100101011010100010101000000212212122222111121121111122112211112221212222211212122112222211111212211111111111111111111", "positions_angstrom": [[0.94, 6.27, 10.203], [2.384, 4.652, 11.93], [9.564, 9.97, 10.895], [1.353, 0.435, 10.017], [9.684, 4.858, 11.284], [5.181, 1.414, 15.603], [4.453, 9.65, 6.873], [8.458, 8.227, 14.953], [8.537, 1.467, 6.425], [8.967, 7.348, 10.742], [2.326, 6.026, 10.947], [7.376, 3.233, 5.112], [0.946, 4.693, 7.114], [3.503, 3.37, 12.019], [5.822, 0.06, 10.647], [6.876, 3.673, 9.035], [5.668, 2.308, 6.637], [5.369, -0.176, 15.957], [1.427, 2.025, 10.337], [7.638, 4.477, 6.153], [7.273, 4.668, 10.196], [6.999, 2.113, 9.464], [7.037, 1.801, 5.897], [3.736, 7.984, 8.932], [9.695, 3.442, 12.069], [10.417, 10.283, 9.595], [4.227, 7.091, 6.526], [0.634, 2.072, 6.705], [2.06, 8.692, 7.007], [4.029, 9.512, 15.516], [5.048, 3.577, 11.914], [3.522, 5.678, 9.92], [6.675, 10.02, 15.021], [0.122, 2.413, 11.206], [6.809, 5.657, 12.851], [10.15, 5.696, 7.137], [5.628, 6.72, 12.747], [1.544, 3.213, 7.443], [5.978, 0.838, 9.284], [6.539, 0.26, 5.52], [0.088, 8.867, 8.839], [5.784, 6.479, 8.502], [7.687, 3.846, 7.651], [4.573, 2.698, 7.763], [4.833, 5.903, 15.437], [4.669, 6.81, 9.638], [0.469, 8.68, 7.257], [9.09, 5.178, 6.012], [5.249, 7.073, 11.167], [5.279, 3.87, 8.677], [4.465, 6.259, 13.858], [10.352, 9.984, 6.481], [2.843, 2.214, 11.123], [7.294, 8.873, 14.039], [9.738, 0.863, 8.612], [9.188, 8.642, 11.716], [5.798, 6.813, 6.895], [9.815, 6.053, 10.201], [4.536, 1.378, 8.718], [9.944, 0.983, 7.011], [3.575, 8.362, 7.343], [8.024, 9.247, 12.654], [6.461, 5.6, 6.066], [8.174, 2.996, 12.402], [6.073, 9.755, 6.736], [5.447, 10.039, 17.543], [9.519, 5.755, 8.63], [6.605, 8.215, 6.584], [3.15, 3.108, 7.102], [6.627, 10.364, 8.152], [1.504, 2.949, 9.03], [10.481, 7.232, 6.74], [4.826, 0.937, 21.845], [1.754, 9.991, 13.971], [1.324, 7.658, 23.235], [1.321, 8.912, 21.652], [2.175, 7.414, 18.265], [6.572, 5.073, 22.134], [0.922, 9.791, 17.613], [1.326, 6.186, 21.847], [6.572, 3.698, 23.605], [8.32, 8.914, 21.652], [10.073, 5.075, 22.135], [4.825, 2.406, 23.236], [5.008, 4.288, 15.449], [1.494, 3.66, 19.54], [1.316, 8.868, 19.445], [0.719, 2.298, 18.262], [8.323, 6.189, 21.845], [10.0, 4.565, 20.049], [3.081, 9.824, 19.886], [1.326, 3.66, 21.655], [10.192, 7.593, 19.634], [6.706, 9.858, 20.012], [3.837, 2.781, 15.407], [1.524, 6.166, 16.379], [2.185, 10.057, 15.838], [3.075, 1.259, 23.662], [3.073, 3.7, 23.613], [7.88, 7.222, 18.718], [7.908, 3.255, 19.58], [10.068, 1.26, 23.662], [3.075, 6.51, 23.663], [0.974, 5.026, 17.99], [5.011, 7.379, 18.936], [6.45, 5.884, 18.194], [10.432, 3.576, 13.517], [6.573, 8.95, 23.61], [8.324, 0.942, 21.836], [4.823, 6.188, 21.843], [2.838, 5.193, 20.049], [10.071, -0.176, 22.136], [4.948, 9.31, 19.321], [6.572, 6.507, 23.662], [10.073, 6.51, 23.661], [4.829, 8.913, 21.65], [4.82, 3.661, 21.654], [3.073, -0.176, 22.135], [8.118, 4.645, 17.988], [10.004, 6.758, 16.794], [1.322, 0.936, 21.852], [8.48, 8.946, 19.546], [4.825, 7.658, 23.234], [10.174, -0.351, 19.94], [3.074, 8.951, 23.604], [8.323, 2.408, 23.231], [9.78, 8.624, 16.285], [6.182, 2.404, 19.438], [8.323, 3.666, 21.649], [6.578, 1.257, 23.659], [8.322, 7.658, 23.236], [10.072, 3.701, 23.606], [6.576, -0.179, 22.134], [8.814, 9.644, 17.667], [6.628, 4.998, 20.069], [1.605, 8.042, 13.453], [9.641, 5.918, 18.626], [1.787, 3.96, 15.708], [1.323, 2.41, 23.239], [3.496, 6.267, 16.323], [3.074, 5.072, 22.139], [10.068, 8.951, 23.607], [1.232, 8.175, 15.606], [3.118, 2.59, 19.498], [3.994, 9.973, 11.69], [6.085, 6.481, 16.263], [3.548, 6.216, 18.693], [6.826, 4.136, 11.867], [4.696, 4.754, 18.284], [0.93, 2.461, 16.456], [8.046, 2.403, 15.107], [2.585, 7.277, 11.914], [3.055, 3.022, 13.58], [2.535, 1.486, 16.269], [1.515, 4.347, 13.794], [4.717, 3.404, 19.678], [1.416, 6.104, 14.287], [10.209, 1.13, 16.096], [8.731, 1.724, 18.822], [10.39, 8.173, 12.696], [10.02, 0.756, 18.04], [6.005, 8.096, 13.504]]}, "run_times": ["melt and quench of 2 cells with the learned potential PET-MAD, 64 runs (162 atoms): 3,101 to 7,456 s each on 4 vCPUs (AMD EPYC, Intel Xeon).", "r²SCAN relaxation, 126 runs (162 atoms): 112 to 1,014 s each on 16 vCPUs (AMD EPYC, Intel Xeon).", "HSE06 single point, 4 runs (162 atoms): 435 to 557 s each on 16 vCPUs (AMD EPYC)."]}